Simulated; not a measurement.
{"formula": "Cs2LiGaF6", "space_group": "P-3m1", "property": "band gap", "method": {"name": "HSE06, without phonons or spin–orbit coupling, but for the values that name the coupling", "program": "dft"}, "notes": ["Coordinates of k are in the reciprocal axes of the conventional cell."], "values": {"band_gap_eV": 8.81, "gap_type": "direct", "valence_top_at": "Γ", "conduction_bottom_at": "Γ", "least_direct_gap_eV": 8.81, "band_gap_with_spin_orbit_eV": 8.81}, "structure": {"cell": {"a": 6.231, "c": 5.047}, "sites": [["Cs", "2d", "1/3", "2/3", 0.2276], ["Li", "1a", 0, 0, 0], ["Ga", "1b", 0, 0, 0.5], ["F", "6i", 0.1388, 0.8612, 0.731]], "relaxed_in": "r²SCAN", "starting_structure": "a measured one from the Crystallography Open Database"}, "ground_state": {"method": "r²SCAN", "program": "dft", "energy_above_hull_meV_per_atom": 0, "band_gap_eV": 7.47, "magnetic_order": "none"}, "notes_on_the_results": {"notes": ["The valence bands are as high at a point near k = (0.33, 0, 0), to within 0.01 eV.", "Spin–orbit coupling doesn't change the gap in r²SCAN on this structure, and so is taken not to change HSE06's."], "on_the_method": {"known_error": "In our tests on 19 halides to which it gave over 6 eV, HSE06 was 2 eV narrower than the measured gap on average."}}, "run_times": {"this_property": ["HSE06 single point with band energies (10 atoms, 36 k-points, bands at 2 k-points): 14 s on 16 vCPUs (AMD EPYC).", "r²SCAN+SOC single point with band energies (10 atoms, 80 k-points, with a search for the band edges over many further k-points): 7 s on 16 vCPUs (AMD EPYC).", "Together these used 5.6 vCPU-minutes.", "Of these, the runs added for a study of the band edges with spin–orbit coupling (methods run: r²SCAN+SOC) used 1.9 vCPU-minutes.", "A calculation may also rest on runs that weren't added for it."]}}